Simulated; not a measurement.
{"formula": "IrTeSe4", "space_group": "C2/m", "property": "relaxed structure and formation energy", "method": {"name": "r²SCAN+rVV10", "program": "dft", "known_error": "On layered crystals in our tests, it missed measured formation enthalpies by 0.08 eV per atom and volumes by 1.9% on average. Its competing phases and elements may have used any of our builds. Put on one zero, their energies agreed within 0.13 meV per atom in nine of ten, but about one magnetic run in fifty ended in another state."}, "notes": ["The values with spin–orbit coupling rest on a further run, with no atom moved. All the others leave it out.", "The hull is built from a list of measured and predicted phases of these elements, in the same method. Most of those were relaxed by a learned potential and then loosely by DFT, which in a few left the potential's cell as it was.", "In our tests the cohesive energies of 22 transition metals missed by 0.4 eV per atom on average, and a compound carries its elements' errors in proportion.", "The states at the Fermi level are averaged over about 0.1 eV.", "A label such as Se1 counts that element's sites, in the structure's order.", "The formation energy is relative to fcc Ir, trigonal Te and trigonal Se.", "Our list of phases has no other structure of this formula, so none was compared."], "structure": {"cell": {"a": 12.429, "b": 3.784, "c": 6.773, "beta": 119.91}, "sites": [["Ir", "2a", 0, 0, 0], ["Te", "2d", 0, 0.5, 0.5], ["Se", "4i", 0.1395, 0, 0.8334], ["Se", "4i", 0.3753, 0, 0.7413]], "relaxed_in": "r²SCAN+rVV10", "before_relaxation": {"source": "a calculated one from the Alexandria database", "space_group": "C2/m", "cell": {"a": 12.536, "b": 3.842, "c": 6.879, "beta": 119.52}, "sites": [["Ir", "2a", 0, 0, 0], ["Te", "2d", 0, 0.5, 0.5], ["Se", "4i", 0.1385, 0, 0.8317], ["Se", "4i", 0.3778, 0, 0.7482]]}}, "values": {"formation_energy_eV_per_atom": -0.173, "energy_above_hull_meV_per_atom": 56, "cohesive_energy_eV_per_atom": 3.66, "band_gap_eV": 0.0, "states_at_fermi_level_per_eV_per_atom": 0.36, "unenhanced_sommerfeld_coefficient_mJ_per_K2_per_mol_of_atoms": 0.84, "density_g_per_cm3": 7.65, "volume_Å3_per_atom": 23.01, "magnetic_order": "none", "formation_energy_with_spin_orbit_eV_per_atom": -0.17, "band_gap_with_spin_orbit_eV": 0.0, "states_at_fermi_level_with_spin_orbit_per_eV_per_atom": 0.37, "dimensions_of_bonding": 2, "is_polar": false, "nearest_neighbours_Å": {"Ir–Se": 2.5, "Te–Se": 2.76}, "neighbours": {"Ir": "6 Se (2 at 2.50 and 4 at 2.52 Å) [IrSe₆ octahedron, angles 83 to 97°]", "Te": "6 Se (2 at 2.76 and 4 at 2.79 Å) [TeSe₆ octahedron, angles 80 to 100°]", "Se1": "1 Ir at 2.50 Å and 2 Te at 2.79 Å", "Se2": "2 Ir at 2.52 Å and 1 Te at 2.76 Å"}, "shortest_distances_of_other_pairs_Å": {"Ir–Ir": 3.78}, "lowest_mixture_of_other_formulas": [{"formula": "Ir3Se8", "space_group": "R-3", "share_of_atoms": 0.611, "formation_energy_eV_per_atom": -0.366, "structure_is_from": "the Materials Project"}, {"formula": "TeSe2", "space_group": "C2", "share_of_atoms": 0.278, "formation_energy_eV_per_atom": -0.014, "structure_is_from": "the Materials Project"}, {"formula": "Te2Se", "space_group": "C2", "share_of_atoms": 0.111, "formation_energy_eV_per_atom": -0.019, "structure_is_from": "our own calculations"}], "energy_above_that_mixture_meV_per_atom": 56}, "notes_on_the_results": {"notes": ["DFT reaches this structure both by itself and after a learned potential has taken the relaxation's first steps. No distortion of lower symmetry was looked for, except any that an order of spins or orbitals brings, so the crystal may be unstable against one.", "Through its 6 Se, Ir shares edges with 2 Ir and 4 Te. Through its 6 Se, Te shares edges with 4 Ir and 2 Te.", "The strongest bonds, judged by their lengths, form layers, and the shortest contact between those is Se–Se at 3.17 Å.", "No lower state came from starting with parallel or opposed spins."]}, "run_times": {"relaxation_and_ground_state": ["The learned potential PET-MAD, first guess at the structure, which DFT may not use (6 atoms): 10 s on 4 vCPUs (AMD EPYC).", "r²SCAN+rVV10 single point, 6 runs (6 atoms): from 9 s (288 k-points, light settings) to 13 s (240 k-points, light settings) on 4 vCPUs (AMD EPYC), summing to 64 s.", "r²SCAN+rVV10 single point, 7 runs (spin-polarised, light settings): from 6 s (12 atoms, 135 k-points) to 13 s (12 atoms, 120 k-points) on 16 vCPUs (AMD EPYC), summing to 68 s.", "r²SCAN+rVV10 relaxation, 5 runs (6 atoms): from 9 s (135 k-points, 6 steps) to 27 s (288 k-points, spin-polarised, 8 steps) on 16 vCPUs (AMD EPYC), summing to 97 s.", "r²SCAN+rVV10 relaxation (6 atoms, 108 k-points, 6 steps): 14 s on 4 vCPUs (AMD EPYC).", "r²SCAN+rVV10 single point with band energies (6 atoms, 384 k-points, bands at 432 k-points): 13 s on 16 vCPUs (AMD EPYC).", "r²SCAN+rVV10 single point with density of states (6 atoms, 135 k-points, 1,080-point k-mesh for the density of states): 6 s on 16 vCPUs (AMD EPYC).", "r²SCAN+rVV10+SOC single point with density of states (6 atoms, 135 k-points, 1,080-point k-mesh for the density of states): 25 s on 16 vCPUs (AMD EPYC).", "Together these used 62 vCPU-minutes."]}}